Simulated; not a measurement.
{"series": "Single H atoms in oxygen vacancies in amorphous In–Ga–Sn–Zn oxides in which Sn is 1/6 of the cations and Zn 1/3", "what_changes": "how much of the rest is Ga, in place of In, with the O that keeps every cation fully oxidised, and the cells' size and rate of cooling where the members' names differ in them. Size alone can do as much as a cation, since In-rich cells of 60 metal atoms quenched 2 to 3% denser than those of 72. Films of In, Ga and Zn alone, but for In₂O₃ in its smaller cells, were quenched by another version of the learned potential", "about": "These values are gathered from the members' own records, and the series may have further members that aren't given here. A pair of members is compared in the methods that have both. The methods disagree on it if two put it in opposite orders, each by more than any stated margin, and it's otherwise too close to tell if one is within that margin. Signs are counted likewise. A percentage is null where the mean size is within the margin. Agreement between methods doesn't show that they're right.", "quantities": [{"quantity": "the share of sites that aren't at charge +1 with the Fermi level at the conduction edge, before any hop, in %", "methods_and_checks": ["Plane-wave PAW DFT, in periodic amorphous cells of 52 to 72 metal atoms that a learned potential quenched and r²SCAN relaxed. r²SCAN found the structures, and the hybrids are single points there. DD-PBE0 has 1/ε∞ of exact exchange, and HISS is a double range-separated hybrid. \"HSE06, relaxed\" is no single point, but has each structure converged again in HSE06. At each charge DFT relaxed starting structures about the site, and for a full shell that stayed there a learned potential proposed more. The lowest form at the site was taken, which needn't be the lowest in the cell. Where hops were searched, it then settled, step by step, into any lower minimum that it reaches with its electrons kept, either over less than 0.2 eV or, if that minimum is no hop away, by a way no higher than its lowest hop. Values are for the settled form unless they say otherwise. Only forms with the H on metal were searched, and a hydroxyl beside trapped electrons may lie lower, as one did by 1.1 eV in r²SCAN in a cell of amorphous SnO₂. Further electrons count as the defect's if a metal within 4.2 Å of the H has a good share of them, so their trap may be a new bond beside it. Some starts at −1 moved metals, an O or the H by 1 to 3 Å to make room for one, and how fast such a form arises is unknown. The learned potential followed up only the first round of those starts, and only where that gave a new or lower form. A formation energy has the Fermi level at the conduction edge, counts O from ½O₂ and H from ½H₂ at rest, and has Kumagai and Oba's correction for a charge's images. A level (q/q′) is the Fermi level at which those charges tie. Levels are counted from the same method's conduction edge in the perfect cell, with its atoms at rest, so a negative one is in the gap and a positive one in the band. A site that traps nothing in r²SCAN counts as a donor in the hybrids too, in which no search was made. A random sample of defects was repeated, across some tens of amorphous oxides of In or Sn with various other cations. From each method's conduction edge, 136 levels lay on average 0.53 eV higher in r²SCAN than in the RPA with G₀W₀'s edge, and 0.38 higher in HSE06 (20 and 14% of G₀W₀'s gap). DD-PBE0's and HISS's differed from the RPA's by 2 and 4% of it (root mean squares), though their gaps are 19 and 23% wider. None of those was a one-electron level, or that of a hydroxyl's own search. Shallow forms may ionise in a larger cell. Nothing that this method gives for defects in this film has been checked against measurements. Against six measured amorphous oxides with Sn or Mg, HSE06's gaps were on average 31% too narrow, and HISS's and DD-PBE0's 12 and 15% off (root mean squares). What follows is of the same method in oxides of In, Ga and Zn alone. We found no measured thermodynamic level or formation energy of this defect in an amorphous film, so those and their trends with composition are unchecked. In crystalline ZnO, r²SCAN makes H on an O site a shallow donor, as is observed. Five of hydrogen's harmonic wavenumbers in crystalline ZnO and In₂O₃ were 5.3% from measured ones in r²SCAN (root mean square, with the stretches' anharmonicity taken out), which just misses our bar of 5%. This defect's two were 8% low and 5% high. HSE06's gap of amorphous InGaZnO₄ is 21% under measured ones, and DD-PBE0's and HISS's are 8 to 9% over."], "members": [{"member": "In:Sn:Zn = 3:1:2, in cells of 145 atoms, cooled at 30 K/ps", "note": "Of 12 sites.", "r²SCAN": 0.0, "HSE06": 0.0, "DD-PBE0": 0.0, "HISS": 0.0}, {"member": "In:Ga:Sn:Zn = 2:1:1:2, in cells of 145 atoms, cooled at 30 K/ps", "note": "Of 12 sites.", "r²SCAN": 0.0, "HSE06": 0.0, "DD-PBE0": 8.0, "HISS": 8.0}], "agreement": {"margin": 20.0, "all methods": {"on_each_member's_sign": {"agree": 0, "disagree": 0, "too_close_to_tell": 2}, "on_each_pair's_order": {"agree": 0, "disagree": 0, "too_close_to_tell": 1}}, "HSE06 against r²SCAN": {"on_each_member's_sign": {"agree": 0, "disagree": 0, "too_close_to_tell": 2}, "on_each_pair's_order": {"agree": 0, "disagree": 0, "too_close_to_tell": 1}, "mean_difference": 0.0, "mean_absolute_difference_as_percent_of_the_mean_size": null, "mean_absolute_difference_in_changes_between_members_as_percent_of_their_mean_size": null}, "DD-PBE0 against r²SCAN": {"on_each_member's_sign": {"agree": 0, "disagree": 0, "too_close_to_tell": 2}, "on_each_pair's_order": {"agree": 0, "disagree": 0, "too_close_to_tell": 1}, "mean_difference": 4.0, "mean_absolute_difference_as_percent_of_the_mean_size": null, "mean_absolute_difference_in_changes_between_members_as_percent_of_their_mean_size": null}, "HISS against r²SCAN": {"on_each_member's_sign": {"agree": 0, "disagree": 0, "too_close_to_tell": 2}, "on_each_pair's_order": {"agree": 0, "disagree": 0, "too_close_to_tell": 1}, "mean_difference": 4.0, "mean_absolute_difference_as_percent_of_the_mean_size": null, "mean_absolute_difference_in_changes_between_members_as_percent_of_their_mean_size": null}}}, {"quantity": "the mean over sites of the level (+1/−1) from the conduction edge, in eV", "methods_and_checks": ["Plane-wave PAW DFT, in periodic amorphous cells of 52 to 72 metal atoms that a learned potential quenched and r²SCAN relaxed. r²SCAN found the structures, and the hybrids are single points there. DD-PBE0 has 1/ε∞ of exact exchange, and HISS is a double range-separated hybrid. \"HSE06, relaxed\" is no single point, but has each structure converged again in HSE06. At each charge DFT relaxed starting structures about the site, and for a full shell that stayed there a learned potential proposed more. The lowest form at the site was taken, which needn't be the lowest in the cell. Where hops were searched, it then settled, step by step, into any lower minimum that it reaches with its electrons kept, either over less than 0.2 eV or, if that minimum is no hop away, by a way no higher than its lowest hop. Values are for the settled form unless they say otherwise. Only forms with the H on metal were searched, and a hydroxyl beside trapped electrons may lie lower, as one did by 1.1 eV in r²SCAN in a cell of amorphous SnO₂. Further electrons count as the defect's if a metal within 4.2 Å of the H has a good share of them, so their trap may be a new bond beside it. Some starts at −1 moved metals, an O or the H by 1 to 3 Å to make room for one, and how fast such a form arises is unknown. The learned potential followed up only the first round of those starts, and only where that gave a new or lower form. A formation energy has the Fermi level at the conduction edge, counts O from ½O₂ and H from ½H₂ at rest, and has Kumagai and Oba's correction for a charge's images. A level (q/q′) is the Fermi level at which those charges tie. Levels are counted from the same method's conduction edge in the perfect cell, with its atoms at rest, so a negative one is in the gap and a positive one in the band. A site that has no such form, as one that traps nothing, has no value. Two sites of a cell that give the same values, as where they lead to one form, count once. The methods share their sites, so they can agree on a difference that is only the sites' scatter, and the margin is only about one standard error of a difference. A random sample of defects was repeated, across some tens of amorphous oxides of In or Sn with various other cations. From each method's conduction edge, 136 levels lay on average 0.53 eV higher in r²SCAN than in the RPA with G₀W₀'s edge, and 0.38 higher in HSE06 (20 and 14% of G₀W₀'s gap). DD-PBE0's and HISS's differed from the RPA's by 2 and 4% of it (root mean squares), though their gaps are 19 and 23% wider. None of those was a one-electron level, or that of a hydroxyl's own search. Shallow forms may ionise in a larger cell. Nothing that this method gives for defects in this film has been checked against measurements. Against six measured amorphous oxides with Sn or Mg, HSE06's gaps were on average 31% too narrow, and HISS's and DD-PBE0's 12 and 15% off (root mean squares). What follows is of the same method in oxides of In, Ga and Zn alone. We found no measured thermodynamic level or formation energy of this defect in an amorphous film, so those and their trends with composition are unchecked. In crystalline ZnO, r²SCAN makes H on an O site a shallow donor, as is observed. Five of hydrogen's harmonic wavenumbers in crystalline ZnO and In₂O₃ were 5.3% from measured ones in r²SCAN (root mean square, with the stretches' anharmonicity taken out), which just misses our bar of 5%. This defect's two were 8% low and 5% high. HSE06's gap of amorphous InGaZnO₄ is 21% under measured ones, and DD-PBE0's and HISS's are 8 to 9% over."], "members": [{"member": "In:Sn:Zn = 3:1:2, in cells of 145 atoms, cooled at 30 K/ps", "note": "Over 11 of 12 sites, with a standard error of about 0.08. At 11 of those 11 sites it rests on a form that is shallow in r²SCAN, with a filled level over the conduction edge or within 0.3 eV of it, and half or more of such forms ionised in a larger cell of an In–Ga–Zn oxide.", "r²SCAN": 1.14, "HSE06": 0.98, "DD-PBE0": 0.68, "HISS": 0.7, "HSE06, relaxed": 0.93}, {"member": "In:Ga:Sn:Zn = 2:1:1:2, in cells of 145 atoms, cooled at 30 K/ps", "note": "Over 12 of 12 sites, with a standard error of about 0.07. At 8 of those 12 sites it rests on a form that is shallow in r²SCAN, with a filled level over the conduction edge or within 0.3 eV of it, and half or more of such forms ionised in a larger cell of an In–Ga–Zn oxide.", "r²SCAN": 0.92, "HSE06": 0.74, "DD-PBE0": 0.41, "HISS": 0.43, "HSE06, relaxed": 0.7}], "agreement": {"margin": 0.11, "all methods": {"on_each_member's_sign": {"agree": 2, "disagree": 0}, "on_each_pair's_order": {"agree": 1, "disagree": 0}}, "HSE06 against r²SCAN": {"on_each_member's_sign": {"agree": 2, "disagree": 0}, "on_each_pair's_order": {"agree": 1, "disagree": 0}, "mean_difference": -0.17, "mean_absolute_difference_as_percent_of_the_mean_size": 16.5, "mean_absolute_difference_in_changes_between_members_as_percent_of_their_mean_size": 9.1}, "DD-PBE0 against r²SCAN": {"on_each_member's_sign": {"agree": 2, "disagree": 0}, "on_each_pair's_order": {"agree": 1, "disagree": 0}, "mean_difference": -0.485, "mean_absolute_difference_as_percent_of_the_mean_size": 47.1, "mean_absolute_difference_in_changes_between_members_as_percent_of_their_mean_size": 22.7}, "HISS against r²SCAN": {"on_each_member's_sign": {"agree": 2, "disagree": 0}, "on_each_pair's_order": {"agree": 1, "disagree": 0}, "mean_difference": -0.465, "mean_absolute_difference_as_percent_of_the_mean_size": 45.1, "mean_absolute_difference_in_changes_between_members_as_percent_of_their_mean_size": 22.7}, "HSE06, relaxed against r²SCAN": {"on_each_member's_sign": {"agree": 2, "disagree": 0}, "on_each_pair's_order": {"agree": 1, "disagree": 0}, "mean_difference": -0.215, "mean_absolute_difference_as_percent_of_the_mean_size": 20.9, "mean_absolute_difference_in_changes_between_members_as_percent_of_their_mean_size": 4.5}}}, {"quantity": "the mean over sites of the level (+1/−1) from the conduction edge once each charge has made the most downhill of its lowest few hops, if any, in eV", "methods_and_checks": ["Plane-wave PAW DFT, in periodic amorphous cells of 52 to 72 metal atoms that a learned potential quenched and r²SCAN relaxed. r²SCAN found the structures, and the hybrids are single points there. DD-PBE0 has 1/ε∞ of exact exchange, and HISS is a double range-separated hybrid. \"HSE06, relaxed\" is no single point, but has each structure converged again in HSE06. At each charge DFT relaxed starting structures about the site, and for a full shell that stayed there a learned potential proposed more. The lowest form at the site was taken, which needn't be the lowest in the cell. Where hops were searched, it then settled, step by step, into any lower minimum that it reaches with its electrons kept, either over less than 0.2 eV or, if that minimum is no hop away, by a way no higher than its lowest hop. Values are for the settled form unless they say otherwise. Only forms with the H on metal were searched, and a hydroxyl beside trapped electrons may lie lower, as one did by 1.1 eV in r²SCAN in a cell of amorphous SnO₂. Further electrons count as the defect's if a metal within 4.2 Å of the H has a good share of them, so their trap may be a new bond beside it. Some starts at −1 moved metals, an O or the H by 1 to 3 Å to make room for one, and how fast such a form arises is unknown. The learned potential followed up only the first round of those starts, and only where that gave a new or lower form. A formation energy has the Fermi level at the conduction edge, counts O from ½O₂ and H from ½H₂ at rest, and has Kumagai and Oba's correction for a charge's images. A level (q/q′) is the Fermi level at which those charges tie. Levels are counted from the same method's conduction edge in the perfect cell, with its atoms at rest, so a negative one is in the gap and a positive one in the band. A site that has no such form, as one that traps nothing, has no value. Two sites of a cell that give the same values, as where they lead to one form, count once. The methods share their sites, so they can agree on a difference that is only the sites' scatter, and the margin is only about one standard error of a difference. A random sample of defects was repeated, across some tens of amorphous oxides of In or Sn with various other cations. From each method's conduction edge, 136 levels lay on average 0.53 eV higher in r²SCAN than in the RPA with G₀W₀'s edge, and 0.38 higher in HSE06 (20 and 14% of G₀W₀'s gap). DD-PBE0's and HISS's differed from the RPA's by 2 and 4% of it (root mean squares), though their gaps are 19 and 23% wider. None of those was a one-electron level, or that of a hydroxyl's own search. Shallow forms may ionise in a larger cell. Nothing that this method gives for defects in this film has been checked against measurements. Against six measured amorphous oxides with Sn or Mg, HSE06's gaps were on average 31% too narrow, and HISS's and DD-PBE0's 12 and 15% off (root mean squares). What follows is of the same method in oxides of In, Ga and Zn alone. We found no measured thermodynamic level or formation energy of this defect in an amorphous film, so those and their trends with composition are unchecked. In crystalline ZnO, r²SCAN makes H on an O site a shallow donor, as is observed. Five of hydrogen's harmonic wavenumbers in crystalline ZnO and In₂O₃ were 5.3% from measured ones in r²SCAN (root mean square, with the stretches' anharmonicity taken out), which just misses our bar of 5%. This defect's two were 8% low and 5% high. HSE06's gap of amorphous InGaZnO₄ is 21% under measured ones, and DD-PBE0's and HISS's are 8 to 9% over."], "members": [{"member": "In:Sn:Zn = 3:1:2, in cells of 145 atoms, cooled at 30 K/ps", "note": "Over 11 of 12 sites, with a standard error of about 0.07. At 10 of those 11 sites it rests on a form that is shallow in r²SCAN, with a filled level over the conduction edge or within 0.3 eV of it, and half or more of such forms ionised in a larger cell of an In–Ga–Zn oxide.", "r²SCAN": 1.2, "HSE06": 1.05, "DD-PBE0": 0.75, "HISS": 0.73, "HSE06, relaxed": 1.0}, {"member": "In:Ga:Sn:Zn = 2:1:1:2, in cells of 145 atoms, cooled at 30 K/ps", "note": "Over 12 of 12 sites, with a standard error of about 0.07. At 8 of those 12 sites it rests on a form that is shallow in r²SCAN, with a filled level over the conduction edge or within 0.3 eV of it, and half or more of such forms ionised in a larger cell of an In–Ga–Zn oxide.", "r²SCAN": 0.97, "HSE06": 0.8, "DD-PBE0": 0.46, "HISS": 0.47, "HSE06, relaxed": 0.76}], "agreement": {"margin": 0.1, "all methods": {"on_each_member's_sign": {"agree": 2, "disagree": 0}, "on_each_pair's_order": {"agree": 1, "disagree": 0}}, "HSE06 against r²SCAN": {"on_each_member's_sign": {"agree": 2, "disagree": 0}, "on_each_pair's_order": {"agree": 1, "disagree": 0}, "mean_difference": -0.16, "mean_absolute_difference_as_percent_of_the_mean_size": 14.7, "mean_absolute_difference_in_changes_between_members_as_percent_of_their_mean_size": 8.7}, "DD-PBE0 against r²SCAN": {"on_each_member's_sign": {"agree": 2, "disagree": 0}, "on_each_pair's_order": {"agree": 1, "disagree": 0}, "mean_difference": -0.48, "mean_absolute_difference_as_percent_of_the_mean_size": 44.2, "mean_absolute_difference_in_changes_between_members_as_percent_of_their_mean_size": 26.1}, "HISS against r²SCAN": {"on_each_member's_sign": {"agree": 2, "disagree": 0}, "on_each_pair's_order": {"agree": 1, "disagree": 0}, "mean_difference": -0.485, "mean_absolute_difference_as_percent_of_the_mean_size": 44.7, "mean_absolute_difference_in_changes_between_members_as_percent_of_their_mean_size": 13.0}, "HSE06, relaxed against r²SCAN": {"on_each_member's_sign": {"agree": 2, "disagree": 0}, "on_each_pair's_order": {"agree": 1, "disagree": 0}, "mean_difference": -0.205, "mean_absolute_difference_as_percent_of_the_mean_size": 18.9, "mean_absolute_difference_in_changes_between_members_as_percent_of_their_mean_size": 4.3}}}, {"quantity": "the mean over sites of the formation energy at charge +1, in eV", "methods_and_checks": ["Plane-wave PAW DFT, in periodic amorphous cells of 52 to 72 metal atoms that a learned potential quenched and r²SCAN relaxed. r²SCAN found the structures, and the hybrids are single points there. DD-PBE0 has 1/ε∞ of exact exchange, and HISS is a double range-separated hybrid. \"HSE06, relaxed\" is no single point, but has each structure converged again in HSE06. At each charge DFT relaxed starting structures about the site, and for a full shell that stayed there a learned potential proposed more. The lowest form at the site was taken, which needn't be the lowest in the cell. Where hops were searched, it then settled, step by step, into any lower minimum that it reaches with its electrons kept, either over less than 0.2 eV or, if that minimum is no hop away, by a way no higher than its lowest hop. Values are for the settled form unless they say otherwise. Only forms with the H on metal were searched, and a hydroxyl beside trapped electrons may lie lower, as one did by 1.1 eV in r²SCAN in a cell of amorphous SnO₂. Further electrons count as the defect's if a metal within 4.2 Å of the H has a good share of them, so their trap may be a new bond beside it. Some starts at −1 moved metals, an O or the H by 1 to 3 Å to make room for one, and how fast such a form arises is unknown. The learned potential followed up only the first round of those starts, and only where that gave a new or lower form. A formation energy has the Fermi level at the conduction edge, counts O from ½O₂ and H from ½H₂ at rest, and has Kumagai and Oba's correction for a charge's images. A level (q/q′) is the Fermi level at which those charges tie. Levels are counted from the same method's conduction edge in the perfect cell, with its atoms at rest, so a negative one is in the gap and a positive one in the band. A site that has no such form, as one that traps nothing, has no value. Two sites of a cell that give the same values, as where they lead to one form, count once. The methods share their sites, so they can agree on a difference that is only the sites' scatter, and the margin is only about one standard error of a difference. A random sample of defects was repeated, across some tens of amorphous oxides of In or Sn with various other cations. From each method's conduction edge, 136 levels lay on average 0.53 eV higher in r²SCAN than in the RPA with G₀W₀'s edge, and 0.38 higher in HSE06 (20 and 14% of G₀W₀'s gap). DD-PBE0's and HISS's differed from the RPA's by 2 and 4% of it (root mean squares), though their gaps are 19 and 23% wider. None of those was a one-electron level, or that of a hydroxyl's own search. Shallow forms may ionise in a larger cell. Nothing that this method gives for defects in this film has been checked against measurements. Against six measured amorphous oxides with Sn or Mg, HSE06's gaps were on average 31% too narrow, and HISS's and DD-PBE0's 12 and 15% off (root mean squares). What follows is of the same method in oxides of In, Ga and Zn alone. We found no measured thermodynamic level or formation energy of this defect in an amorphous film, so those and their trends with composition are unchecked. In crystalline ZnO, r²SCAN makes H on an O site a shallow donor, as is observed. Five of hydrogen's harmonic wavenumbers in crystalline ZnO and In₂O₃ were 5.3% from measured ones in r²SCAN (root mean square, with the stretches' anharmonicity taken out), which just misses our bar of 5%. This defect's two were 8% low and 5% high. HSE06's gap of amorphous InGaZnO₄ is 21% under measured ones, and DD-PBE0's and HISS's are 8 to 9% over."], "members": [{"member": "In:Sn:Zn = 3:1:2, in cells of 145 atoms, cooled at 30 K/ps", "note": "Over 11 of 12 sites, with a standard error of about 0.11.", "r²SCAN": 2.59, "HSE06": 2.55, "DD-PBE0": 2.87, "HISS": 3.18, "HSE06, relaxed": 2.59}, {"member": "In:Ga:Sn:Zn = 2:1:1:2, in cells of 145 atoms, cooled at 30 K/ps", "note": "Over 12 of 12 sites, with a standard error of about 0.14.", "r²SCAN": 2.95, "HSE06": 2.92, "DD-PBE0": 3.27, "HISS": 3.53, "HSE06, relaxed": 2.95}], "agreement": {"margin": 0.2, "all methods": {"on_each_member's_sign": {"agree": 2, "disagree": 0}, "on_each_pair's_order": {"agree": 1, "disagree": 0}}, "HSE06 against r²SCAN": {"on_each_member's_sign": {"agree": 2, "disagree": 0}, "on_each_pair's_order": {"agree": 1, "disagree": 0}, "mean_difference": -0.035, "mean_absolute_difference_as_percent_of_the_mean_size": 1.3, "mean_absolute_difference_in_changes_between_members_as_percent_of_their_mean_size": 2.8}, "DD-PBE0 against r²SCAN": {"on_each_member's_sign": {"agree": 2, "disagree": 0}, "on_each_pair's_order": {"agree": 1, "disagree": 0}, "mean_difference": 0.3, "mean_absolute_difference_as_percent_of_the_mean_size": 10.8, "mean_absolute_difference_in_changes_between_members_as_percent_of_their_mean_size": 11.1}, "HISS against r²SCAN": {"on_each_member's_sign": {"agree": 2, "disagree": 0}, "on_each_pair's_order": {"agree": 1, "disagree": 0}, "mean_difference": 0.585, "mean_absolute_difference_as_percent_of_the_mean_size": 21.1, "mean_absolute_difference_in_changes_between_members_as_percent_of_their_mean_size": 2.8}, "HSE06, relaxed against r²SCAN": {"on_each_member's_sign": {"agree": 2, "disagree": 0}, "on_each_pair's_order": {"agree": 1, "disagree": 0}, "mean_difference": 0.0, "mean_absolute_difference_as_percent_of_the_mean_size": 0.0, "mean_absolute_difference_in_changes_between_members_as_percent_of_their_mean_size": 0.0}}}, {"quantity": "the mean over sites of the formation energy at charge −1, in eV", "methods_and_checks": ["Plane-wave PAW DFT, in periodic amorphous cells of 52 to 72 metal atoms that a learned potential quenched and r²SCAN relaxed. r²SCAN found the structures, and the hybrids are single points there. DD-PBE0 has 1/ε∞ of exact exchange, and HISS is a double range-separated hybrid. \"HSE06, relaxed\" is no single point, but has each structure converged again in HSE06. At each charge DFT relaxed starting structures about the site, and for a full shell that stayed there a learned potential proposed more. The lowest form at the site was taken, which needn't be the lowest in the cell. Where hops were searched, it then settled, step by step, into any lower minimum that it reaches with its electrons kept, either over less than 0.2 eV or, if that minimum is no hop away, by a way no higher than its lowest hop. Values are for the settled form unless they say otherwise. Only forms with the H on metal were searched, and a hydroxyl beside trapped electrons may lie lower, as one did by 1.1 eV in r²SCAN in a cell of amorphous SnO₂. Further electrons count as the defect's if a metal within 4.2 Å of the H has a good share of them, so their trap may be a new bond beside it. Some starts at −1 moved metals, an O or the H by 1 to 3 Å to make room for one, and how fast such a form arises is unknown. The learned potential followed up only the first round of those starts, and only where that gave a new or lower form. A formation energy has the Fermi level at the conduction edge, counts O from ½O₂ and H from ½H₂ at rest, and has Kumagai and Oba's correction for a charge's images. A level (q/q′) is the Fermi level at which those charges tie. Levels are counted from the same method's conduction edge in the perfect cell, with its atoms at rest, so a negative one is in the gap and a positive one in the band. A site that has no such form, as one that traps nothing, has no value. Two sites of a cell that give the same values, as where they lead to one form, count once. The methods share their sites, so they can agree on a difference that is only the sites' scatter, and the margin is only about one standard error of a difference. A random sample of defects was repeated, across some tens of amorphous oxides of In or Sn with various other cations. From each method's conduction edge, 136 levels lay on average 0.53 eV higher in r²SCAN than in the RPA with G₀W₀'s edge, and 0.38 higher in HSE06 (20 and 14% of G₀W₀'s gap). DD-PBE0's and HISS's differed from the RPA's by 2 and 4% of it (root mean squares), though their gaps are 19 and 23% wider. None of those was a one-electron level, or that of a hydroxyl's own search. Shallow forms may ionise in a larger cell. Nothing that this method gives for defects in this film has been checked against measurements. Against six measured amorphous oxides with Sn or Mg, HSE06's gaps were on average 31% too narrow, and HISS's and DD-PBE0's 12 and 15% off (root mean squares). What follows is of the same method in oxides of In, Ga and Zn alone. We found no measured thermodynamic level or formation energy of this defect in an amorphous film, so those and their trends with composition are unchecked. In crystalline ZnO, r²SCAN makes H on an O site a shallow donor, as is observed. Five of hydrogen's harmonic wavenumbers in crystalline ZnO and In₂O₃ were 5.3% from measured ones in r²SCAN (root mean square, with the stretches' anharmonicity taken out), which just misses our bar of 5%. This defect's two were 8% low and 5% high. HSE06's gap of amorphous InGaZnO₄ is 21% under measured ones, and DD-PBE0's and HISS's are 8 to 9% over."], "members": [{"member": "In:Sn:Zn = 3:1:2, in cells of 145 atoms, cooled at 30 K/ps", "note": "Over 12 of 12 sites, with a standard error of about 0.19. At 11 of those 12 sites it rests on a form that is shallow in r²SCAN, with a filled level over the conduction edge or within 0.3 eV of it, and half or more of such forms ionised in a larger cell of an In–Ga–Zn oxide.", "r²SCAN": 4.83, "HSE06": 4.49, "DD-PBE0": 4.2, "HISS": 4.54, "HSE06, relaxed": 4.43}, {"member": "In:Ga:Sn:Zn = 2:1:1:2, in cells of 145 atoms, cooled at 30 K/ps", "note": "Over 12 of 12 sites, with a standard error of about 0.16. At 8 of those 12 sites it rests on a form that is shallow in r²SCAN, with a filled level over the conduction edge or within 0.3 eV of it, and half or more of such forms ionised in a larger cell of an In–Ga–Zn oxide.", "r²SCAN": 4.79, "HSE06": 4.4, "DD-PBE0": 4.09, "HISS": 4.4, "HSE06, relaxed": 4.35}], "agreement": {"margin": 0.27, "all methods": {"on_each_member's_sign": {"agree": 2, "disagree": 0}, "on_each_pair's_order": {"agree": 0, "disagree": 0, "too_close_to_tell": 1}}, "HSE06 against r²SCAN": {"on_each_member's_sign": {"agree": 2, "disagree": 0}, "on_each_pair's_order": {"agree": 0, "disagree": 0, "too_close_to_tell": 1}, "mean_difference": -0.365, "mean_absolute_difference_as_percent_of_the_mean_size": 7.6, "mean_absolute_difference_in_changes_between_members_as_percent_of_their_mean_size": null}, "DD-PBE0 against r²SCAN": {"on_each_member's_sign": {"agree": 2, "disagree": 0}, "on_each_pair's_order": {"agree": 0, "disagree": 0, "too_close_to_tell": 1}, "mean_difference": -0.665, "mean_absolute_difference_as_percent_of_the_mean_size": 13.8, "mean_absolute_difference_in_changes_between_members_as_percent_of_their_mean_size": null}, "HISS against r²SCAN": {"on_each_member's_sign": {"agree": 2, "disagree": 0}, "on_each_pair's_order": {"agree": 0, "disagree": 0, "too_close_to_tell": 1}, "mean_difference": -0.34, "mean_absolute_difference_as_percent_of_the_mean_size": 7.1, "mean_absolute_difference_in_changes_between_members_as_percent_of_their_mean_size": null}, "HSE06, relaxed against r²SCAN": {"on_each_member's_sign": {"agree": 2, "disagree": 0}, "on_each_pair's_order": {"agree": 0, "disagree": 0, "too_close_to_tell": 1}, "mean_difference": -0.42, "mean_absolute_difference_as_percent_of_the_mean_size": 8.7, "mean_absolute_difference_in_changes_between_members_as_percent_of_their_mean_size": null}}}, {"quantity": "the mean over sites of the trapped electrons' Kohn–Sham level, where it's the highest filled one, at charge −1, from the conduction edge, in eV", "methods_and_checks": ["Plane-wave PAW DFT, in periodic amorphous cells of 52 to 72 metal atoms that a learned potential quenched and r²SCAN relaxed. r²SCAN found the structures, and the hybrids are single points there. DD-PBE0 has 1/ε∞ of exact exchange, and HISS is a double range-separated hybrid. \"HSE06, relaxed\" is no single point, but has each structure converged again in HSE06. At each charge DFT relaxed starting structures about the site, and for a full shell that stayed there a learned potential proposed more. The lowest form at the site was taken, which needn't be the lowest in the cell. Where hops were searched, it then settled, step by step, into any lower minimum that it reaches with its electrons kept, either over less than 0.2 eV or, if that minimum is no hop away, by a way no higher than its lowest hop. Values are for the settled form unless they say otherwise. Only forms with the H on metal were searched, and a hydroxyl beside trapped electrons may lie lower, as one did by 1.1 eV in r²SCAN in a cell of amorphous SnO₂. Further electrons count as the defect's if a metal within 4.2 Å of the H has a good share of them, so their trap may be a new bond beside it. Some starts at −1 moved metals, an O or the H by 1 to 3 Å to make room for one, and how fast such a form arises is unknown. The learned potential followed up only the first round of those starts, and only where that gave a new or lower form. A formation energy has the Fermi level at the conduction edge, counts O from ½O₂ and H from ½H₂ at rest, and has Kumagai and Oba's correction for a charge's images. A level (q/q′) is the Fermi level at which those charges tie. Levels are counted from the same method's conduction edge in the perfect cell, with its atoms at rest, so a negative one is in the gap and a positive one in the band. A site that has no such form, as one that traps nothing, has no value. Two sites of a cell that give the same values, as where they lead to one form, count once. The methods share their sites, so they can agree on a difference that is only the sites' scatter, and the margin is only about one standard error of a difference. A random sample of defects was repeated, across some tens of amorphous oxides of In or Sn with various other cations. From each method's conduction edge, 136 levels lay on average 0.53 eV higher in r²SCAN than in the RPA with G₀W₀'s edge, and 0.38 higher in HSE06 (20 and 14% of G₀W₀'s gap). DD-PBE0's and HISS's differed from the RPA's by 2 and 4% of it (root mean squares), though their gaps are 19 and 23% wider. None of those was a one-electron level, or that of a hydroxyl's own search. Shallow forms may ionise in a larger cell. Nothing that this method gives for defects in this film has been checked against measurements. Against six measured amorphous oxides with Sn or Mg, HSE06's gaps were on average 31% too narrow, and HISS's and DD-PBE0's 12 and 15% off (root mean squares). What follows is of the same method in oxides of In, Ga and Zn alone. We found no measured thermodynamic level or formation energy of this defect in an amorphous film, so those and their trends with composition are unchecked. In crystalline ZnO, r²SCAN makes H on an O site a shallow donor, as is observed. Five of hydrogen's harmonic wavenumbers in crystalline ZnO and In₂O₃ were 5.3% from measured ones in r²SCAN (root mean square, with the stretches' anharmonicity taken out), which just misses our bar of 5%. This defect's two were 8% low and 5% high. HSE06's gap of amorphous InGaZnO₄ is 21% under measured ones, and DD-PBE0's and HISS's are 8 to 9% over."], "members": [{"member": "In:Sn:Zn = 3:1:2, in cells of 145 atoms, cooled at 30 K/ps", "note": "Over 12 of 12 sites, with a standard error of about 0.10. It leaves out any site whose level is buried in the valence band in one of these methods, and so may be too shallow. At 11 of those 12 sites it rests on a form that is shallow in r²SCAN, with a filled level over the conduction edge or within 0.3 eV of it, and half or more of such forms ionised in a larger cell of an In–Ga–Zn oxide.", "r²SCAN": 0.08, "HSE06": -0.42, "DD-PBE0": -1.07, "HISS": -0.88, "HSE06, relaxed": -0.58}, {"member": "In:Ga:Sn:Zn = 2:1:1:2, in cells of 145 atoms, cooled at 30 K/ps", "note": "Over 12 of 12 sites, with a standard error of about 0.09. It leaves out any site whose level is buried in the valence band in one of these methods, and so may be too shallow. At 8 of those 12 sites it rests on a form that is shallow in r²SCAN, with a filled level over the conduction edge or within 0.3 eV of it, and half or more of such forms ionised in a larger cell of an In–Ga–Zn oxide.", "r²SCAN": -0.19, "HSE06": -0.77, "DD-PBE0": -1.49, "HISS": -1.31, "HSE06, relaxed": -0.88}], "agreement": {"margin": 0.14, "all methods": {"on_each_member's_sign": {"agree": 1, "disagree": 0, "too_close_to_tell": 1}, "on_each_pair's_order": {"agree": 1, "disagree": 0}}, "HSE06 against r²SCAN": {"on_each_member's_sign": {"agree": 1, "disagree": 0, "too_close_to_tell": 1}, "on_each_pair's_order": {"agree": 1, "disagree": 0}, "mean_difference": -0.54, "mean_absolute_difference_as_percent_of_the_mean_size": null, "mean_absolute_difference_in_changes_between_members_as_percent_of_their_mean_size": 29.6}, "DD-PBE0 against r²SCAN": {"on_each_member's_sign": {"agree": 1, "disagree": 0, "too_close_to_tell": 1}, "on_each_pair's_order": {"agree": 1, "disagree": 0}, "mean_difference": -1.23, "mean_absolute_difference_as_percent_of_the_mean_size": null, "mean_absolute_difference_in_changes_between_members_as_percent_of_their_mean_size": 55.6}, "HISS against r²SCAN": {"on_each_member's_sign": {"agree": 1, "disagree": 0, "too_close_to_tell": 1}, "on_each_pair's_order": {"agree": 1, "disagree": 0}, "mean_difference": -1.04, "mean_absolute_difference_as_percent_of_the_mean_size": null, "mean_absolute_difference_in_changes_between_members_as_percent_of_their_mean_size": 59.3}, "HSE06, relaxed against r²SCAN": {"on_each_member's_sign": {"agree": 1, "disagree": 0, "too_close_to_tell": 1}, "on_each_pair's_order": {"agree": 1, "disagree": 0}, "mean_difference": -0.675, "mean_absolute_difference_as_percent_of_the_mean_size": null, "mean_absolute_difference_in_changes_between_members_as_percent_of_their_mean_size": 11.1}}}, {"quantity": "the mean over sites of the energy of filling the same site's vacancy from H₂, from charge 0 to +1, for each H and with electrons at the conduction edge, in eV", "methods_and_checks": ["Plane-wave PAW DFT, in periodic amorphous cells of 52 to 72 metal atoms that a learned potential quenched and r²SCAN relaxed. r²SCAN found the structures, and the hybrids are single points there. DD-PBE0 has 1/ε∞ of exact exchange, and HISS is a double range-separated hybrid. \"HSE06, relaxed\" is no single point, but has each structure converged again in HSE06. At each charge DFT relaxed starting structures about the site, and for a full shell that stayed there a learned potential proposed more. The lowest form at the site was taken, which needn't be the lowest in the cell. Where hops were searched, it then settled, step by step, into any lower minimum that it reaches with its electrons kept, either over less than 0.2 eV or, if that minimum is no hop away, by a way no higher than its lowest hop. Values are for the settled form unless they say otherwise. Only forms with the H on metal were searched, and a hydroxyl beside trapped electrons may lie lower, as one did by 1.1 eV in r²SCAN in a cell of amorphous SnO₂. Further electrons count as the defect's if a metal within 4.2 Å of the H has a good share of them, so their trap may be a new bond beside it. Some starts at −1 moved metals, an O or the H by 1 to 3 Å to make room for one, and how fast such a form arises is unknown. The learned potential followed up only the first round of those starts, and only where that gave a new or lower form. A formation energy has the Fermi level at the conduction edge, counts O from ½O₂ and H from ½H₂ at rest, and has Kumagai and Oba's correction for a charge's images. A level (q/q′) is the Fermi level at which those charges tie. Levels are counted from the same method's conduction edge in the perfect cell, with its atoms at rest, so a negative one is in the gap and a positive one in the band. A site that has no such form, as one that traps nothing, has no value. Two sites of a cell that give the same values, as where they lead to one form, count once. The methods share their sites, so they can agree on a difference that is only the sites' scatter, and the margin is only about one standard error of a difference. A random sample of defects was repeated, across some tens of amorphous oxides of In or Sn with various other cations. From each method's conduction edge, 136 levels lay on average 0.53 eV higher in r²SCAN than in the RPA with G₀W₀'s edge, and 0.38 higher in HSE06 (20 and 14% of G₀W₀'s gap). DD-PBE0's and HISS's differed from the RPA's by 2 and 4% of it (root mean squares), though their gaps are 19 and 23% wider. None of those was a one-electron level, or that of a hydroxyl's own search. Shallow forms may ionise in a larger cell. Nothing that this method gives for defects in this film has been checked against measurements. Against six measured amorphous oxides with Sn or Mg, HSE06's gaps were on average 31% too narrow, and HISS's and DD-PBE0's 12 and 15% off (root mean squares). What follows is of the same method in oxides of In, Ga and Zn alone. We found no measured thermodynamic level or formation energy of this defect in an amorphous film, so those and their trends with composition are unchecked. In crystalline ZnO, r²SCAN makes H on an O site a shallow donor, as is observed. Five of hydrogen's harmonic wavenumbers in crystalline ZnO and In₂O₃ were 5.3% from measured ones in r²SCAN (root mean square, with the stretches' anharmonicity taken out), which just misses our bar of 5%. This defect's two were 8% low and 5% high. HSE06's gap of amorphous InGaZnO₄ is 21% under measured ones, and DD-PBE0's and HISS's are 8 to 9% over."], "members": [{"member": "In:Sn:Zn = 3:1:2, in cells of 145 atoms, cooled at 30 K/ps", "note": "Over 8 of 12 sites, with a standard error of about 0.13.", "r²SCAN": -0.8, "HSE06": -0.63, "DD-PBE0": -0.35, "HISS": -0.53, "HSE06, relaxed": -0.59}, {"member": "In:Ga:Sn:Zn = 2:1:1:2, in cells of 145 atoms, cooled at 30 K/ps", "note": "Over 10 of 12 sites, with a standard error of about 0.12.", "r²SCAN": -0.71, "HSE06": -0.5, "DD-PBE0": -0.18, "HISS": -0.3, "HSE06, relaxed": -0.46}], "agreement": {"margin": 0.19, "all methods": {"on_each_member's_sign": {"agree": 1, "disagree": 0, "too_close_to_tell": 1}, "on_each_pair's_order": {"agree": 0, "disagree": 0, "too_close_to_tell": 1}}, "HSE06 against r²SCAN": {"on_each_member's_sign": {"agree": 2, "disagree": 0}, "on_each_pair's_order": {"agree": 0, "disagree": 0, "too_close_to_tell": 1}, "mean_difference": 0.19, "mean_absolute_difference_as_percent_of_the_mean_size": 25.2, "mean_absolute_difference_in_changes_between_members_as_percent_of_their_mean_size": null}, "DD-PBE0 against r²SCAN": {"on_each_member's_sign": {"agree": 1, "disagree": 0, "too_close_to_tell": 1}, "on_each_pair's_order": {"agree": 0, "disagree": 0, "too_close_to_tell": 1}, "mean_difference": 0.49, "mean_absolute_difference_as_percent_of_the_mean_size": 64.9, "mean_absolute_difference_in_changes_between_members_as_percent_of_their_mean_size": null}, "HISS against r²SCAN": {"on_each_member's_sign": {"agree": 2, "disagree": 0}, "on_each_pair's_order": {"agree": 0, "disagree": 0, "too_close_to_tell": 1}, "mean_difference": 0.34, "mean_absolute_difference_as_percent_of_the_mean_size": 45.0, "mean_absolute_difference_in_changes_between_members_as_percent_of_their_mean_size": null}, "HSE06, relaxed against r²SCAN": {"on_each_member's_sign": {"agree": 2, "disagree": 0}, "on_each_pair's_order": {"agree": 0, "disagree": 0, "too_close_to_tell": 1}, "mean_difference": 0.23, "mean_absolute_difference_as_percent_of_the_mean_size": 30.5, "mean_absolute_difference_in_changes_between_members_as_percent_of_their_mean_size": null}}}, {"quantity": "the mean over sites of the energy of filling the same site's vacancy from H₂, from charge +2 to +1, for each H and with electrons at the conduction edge, in eV", "methods_and_checks": ["Plane-wave PAW DFT, in periodic amorphous cells of 52 to 72 metal atoms that a learned potential quenched and r²SCAN relaxed. r²SCAN found the structures, and the hybrids are single points there. DD-PBE0 has 1/ε∞ of exact exchange, and HISS is a double range-separated hybrid. \"HSE06, relaxed\" is no single point, but has each structure converged again in HSE06. At each charge DFT relaxed starting structures about the site, and for a full shell that stayed there a learned potential proposed more. The lowest form at the site was taken, which needn't be the lowest in the cell. Where hops were searched, it then settled, step by step, into any lower minimum that it reaches with its electrons kept, either over less than 0.2 eV or, if that minimum is no hop away, by a way no higher than its lowest hop. Values are for the settled form unless they say otherwise. Only forms with the H on metal were searched, and a hydroxyl beside trapped electrons may lie lower, as one did by 1.1 eV in r²SCAN in a cell of amorphous SnO₂. Further electrons count as the defect's if a metal within 4.2 Å of the H has a good share of them, so their trap may be a new bond beside it. Some starts at −1 moved metals, an O or the H by 1 to 3 Å to make room for one, and how fast such a form arises is unknown. The learned potential followed up only the first round of those starts, and only where that gave a new or lower form. A formation energy has the Fermi level at the conduction edge, counts O from ½O₂ and H from ½H₂ at rest, and has Kumagai and Oba's correction for a charge's images. A level (q/q′) is the Fermi level at which those charges tie. Levels are counted from the same method's conduction edge in the perfect cell, with its atoms at rest, so a negative one is in the gap and a positive one in the band. A site that has no such form, as one that traps nothing, has no value. Two sites of a cell that give the same values, as where they lead to one form, count once. The methods share their sites, so they can agree on a difference that is only the sites' scatter, and the margin is only about one standard error of a difference. A random sample of defects was repeated, across some tens of amorphous oxides of In or Sn with various other cations. From each method's conduction edge, 136 levels lay on average 0.53 eV higher in r²SCAN than in the RPA with G₀W₀'s edge, and 0.38 higher in HSE06 (20 and 14% of G₀W₀'s gap). DD-PBE0's and HISS's differed from the RPA's by 2 and 4% of it (root mean squares), though their gaps are 19 and 23% wider. None of those was a one-electron level, or that of a hydroxyl's own search. Shallow forms may ionise in a larger cell. Nothing that this method gives for defects in this film has been checked against measurements. Against six measured amorphous oxides with Sn or Mg, HSE06's gaps were on average 31% too narrow, and HISS's and DD-PBE0's 12 and 15% off (root mean squares). What follows is of the same method in oxides of In, Ga and Zn alone. We found no measured thermodynamic level or formation energy of this defect in an amorphous film, so those and their trends with composition are unchecked. In crystalline ZnO, r²SCAN makes H on an O site a shallow donor, as is observed. Five of hydrogen's harmonic wavenumbers in crystalline ZnO and In₂O₃ were 5.3% from measured ones in r²SCAN (root mean square, with the stretches' anharmonicity taken out), which just misses our bar of 5%. This defect's two were 8% low and 5% high. HSE06's gap of amorphous InGaZnO₄ is 21% under measured ones, and DD-PBE0's and HISS's are 8 to 9% over."], "members": [{"member": "In:Sn:Zn = 3:1:2, in cells of 145 atoms, cooled at 30 K/ps", "note": "Over 10 of 12 sites, with a standard error of about 0.12.", "r²SCAN": 0.13, "HSE06": -0.03, "DD-PBE0": -0.35, "HISS": -0.52}, {"member": "In:Ga:Sn:Zn = 2:1:1:2, in cells of 145 atoms, cooled at 30 K/ps", "note": "Over 10 of 12 sites, with a standard error of about 0.15.", "r²SCAN": 0.03, "HSE06": -0.17, "DD-PBE0": -0.53, "HISS": -0.72, "HSE06, relaxed": -0.2}], "agreement": {"margin": 0.22, "all methods": {"on_each_member's_sign": {"agree": 0, "disagree": 0, "too_close_to_tell": 2}, "on_each_pair's_order": {"agree": 0, "disagree": 0, "too_close_to_tell": 1}}, "HSE06 against r²SCAN": {"on_each_member's_sign": {"agree": 0, "disagree": 0, "too_close_to_tell": 2}, "on_each_pair's_order": {"agree": 0, "disagree": 0, "too_close_to_tell": 1}, "mean_difference": -0.18, "mean_absolute_difference_as_percent_of_the_mean_size": null, "mean_absolute_difference_in_changes_between_members_as_percent_of_their_mean_size": null}, "DD-PBE0 against r²SCAN": {"on_each_member's_sign": {"agree": 0, "disagree": 0, "too_close_to_tell": 2}, "on_each_pair's_order": {"agree": 0, "disagree": 0, "too_close_to_tell": 1}, "mean_difference": -0.52, "mean_absolute_difference_as_percent_of_the_mean_size": null, "mean_absolute_difference_in_changes_between_members_as_percent_of_their_mean_size": null}, "HISS against r²SCAN": {"on_each_member's_sign": {"agree": 0, "disagree": 0, "too_close_to_tell": 2}, "on_each_pair's_order": {"agree": 0, "disagree": 0, "too_close_to_tell": 1}, "mean_difference": -0.7, "mean_absolute_difference_as_percent_of_the_mean_size": null, "mean_absolute_difference_in_changes_between_members_as_percent_of_their_mean_size": null}}}, {"quantity": "the mean over sites of the barrier of the lowest hop found at charge +1 (from H on metal to a hydroxyl), in eV", "methods_and_checks": ["Plane-wave PAW DFT, in periodic amorphous cells of 52 to 72 metal atoms that a learned potential quenched and r²SCAN relaxed. r²SCAN found the structures, and the hybrids are single points there. DD-PBE0 has 1/ε∞ of exact exchange, and HISS is a double range-separated hybrid. \"HSE06, relaxed\" is no single point, but has each structure converged again in HSE06. At each charge DFT relaxed starting structures about the site, and for a full shell that stayed there a learned potential proposed more. The lowest form at the site was taken, which needn't be the lowest in the cell. Where hops were searched, it then settled, step by step, into any lower minimum that it reaches with its electrons kept, either over less than 0.2 eV or, if that minimum is no hop away, by a way no higher than its lowest hop. Values are for the settled form unless they say otherwise. Only forms with the H on metal were searched, and a hydroxyl beside trapped electrons may lie lower, as one did by 1.1 eV in r²SCAN in a cell of amorphous SnO₂. Further electrons count as the defect's if a metal within 4.2 Å of the H has a good share of them, so their trap may be a new bond beside it. Some starts at −1 moved metals, an O or the H by 1 to 3 Å to make room for one, and how fast such a form arises is unknown. The learned potential followed up only the first round of those starts, and only where that gave a new or lower form. A hop moves an O or H by over 1.5 Å to another site, or changes what an H is bonded to. It keeps any trapped electrons at every minimum and saddle on its way, and in r²SCAN has a barrier back of at least 0.15 eV. Its barrier is r²SCAN's highest saddle over the start, with no zero-point energy or correction for images. Where it has several, those within 0.1 eV of that one were tested too, and some lower ones, as where its prefactor is large. Its rate adds the waiting time over any of them that lengthens the wait by a quarter or more in some method. An untested one may still be the slowest. A rate is along that one way, and counts no time in any minimum but the start. A hop's end may fall further. A single hop may be undone, so these aren't the activation energies of diffusion. A hop is a site's lowest of its sort in r²SCAN, even where the defect would sooner ionise. A site has no value where none of that sort was converged, and may have none where its search suggests a lower one, so those that have one needn't be typical. Nor has it one in a method in which the hop is shallow, with a filled level at its start or a counted saddle over the conduction edge or within 0.3 eV of it. Two sites of a cell that give the same values, as where they lead to one form, count once. The methods share their sites, so they can agree on a difference that is only the sites' scatter, and the margin is only about one standard error of a difference. A random sample of defects was repeated, across some tens of amorphous oxides of In or Sn with various other cations. Against the RPA at the same structures, 227 barriers differed by 14% of their mean in r²SCAN, 8% in HSE06, 7% in DD-PBE0 and 18% in HISS (root mean squares). On average r²SCAN's were 7% lower, and HISS's 7% higher. The following tests are of the same methods in amorphous In–Ga–Zn oxides, and not in this film. Converged again in cells eight times as large, in r²SCAN at the lower cutoff, 61 barriers moved by 0.10 eV (root mean square; 12% of their mean), and most where the defect rearranges the film widely. Nine more had saddles whose filled level lay over r²SCAN's conduction edge or within 0.3 eV of it, and at least four of those ionised. Even with their electrons kept at the defect, the nine fell by 25% on average (17% in HSE06 at those structures), and two by over 75%. Nothing that this method gives for defects in this film has been checked against measurements. Against six measured amorphous oxides with Sn or Mg, HSE06's gaps were on average 31% too narrow, and HISS's and DD-PBE0's 12 and 15% off (root mean squares). What follows is of the same method in oxides of In, Ga and Zn alone. We found no measured barrier or rate that is known to be this defect's, so these values are unchecked. Models of films' anneals and transistors' drift that were built on like calculations have missed their tests against measurements."], "members": [{"member": "In:Sn:Zn = 3:1:2, in cells of 145 atoms, cooled at 30 K/ps", "note": "Over 7 of 12 sites, with a standard error of about 0.19. In r²SCAN the defect would probably ionise first at 1 of them.", "r²SCAN": 1.07, "HSE06": 1.11, "DD-PBE0": 1.12, "HISS": 1.31, "HSE06, relaxed": 1.12}, {"member": "In:Ga:Sn:Zn = 2:1:1:2, in cells of 145 atoms, cooled at 30 K/ps", "note": "Over 10 of 12 sites, with a standard error of about 0.10. In r²SCAN the defect would probably ionise first at 1 of them.", "r²SCAN": 1.27, "HSE06": 1.32, "DD-PBE0": 1.34, "HISS": 1.52, "HSE06, relaxed": 1.31}], "agreement": {"margin": 0.27, "all methods": {"on_each_member's_sign": {"agree": 2, "disagree": 0}, "on_each_pair's_order": {"agree": 0, "disagree": 0, "too_close_to_tell": 1}}, "HSE06 against r²SCAN": {"on_each_member's_sign": {"agree": 2, "disagree": 0}, "on_each_pair's_order": {"agree": 0, "disagree": 0, "too_close_to_tell": 1}, "mean_difference": 0.045, "mean_absolute_difference_as_percent_of_the_mean_size": 3.8, "mean_absolute_difference_in_changes_between_members_as_percent_of_their_mean_size": null}, "DD-PBE0 against r²SCAN": {"on_each_member's_sign": {"agree": 2, "disagree": 0}, "on_each_pair's_order": {"agree": 0, "disagree": 0, "too_close_to_tell": 1}, "mean_difference": 0.06, "mean_absolute_difference_as_percent_of_the_mean_size": 5.1, "mean_absolute_difference_in_changes_between_members_as_percent_of_their_mean_size": null}, "HISS against r²SCAN": {"on_each_member's_sign": {"agree": 2, "disagree": 0}, "on_each_pair's_order": {"agree": 0, "disagree": 0, "too_close_to_tell": 1}, "mean_difference": 0.245, "mean_absolute_difference_as_percent_of_the_mean_size": 20.9, "mean_absolute_difference_in_changes_between_members_as_percent_of_their_mean_size": null}, "HSE06, relaxed against r²SCAN": {"on_each_member's_sign": {"agree": 2, "disagree": 0}, "on_each_pair's_order": {"agree": 0, "disagree": 0, "too_close_to_tell": 1}, "mean_difference": 0.045, "mean_absolute_difference_as_percent_of_the_mean_size": 3.8, "mean_absolute_difference_in_changes_between_members_as_percent_of_their_mean_size": null}}}, {"quantity": "the mean over sites of log10 of the rate per second of the lowest hop found at charge +1 (from H on metal to a hydroxyl), at 400 °C", "methods_and_checks": ["Plane-wave PAW DFT, in periodic amorphous cells of 52 to 72 metal atoms that a learned potential quenched and r²SCAN relaxed. r²SCAN found the structures, and the hybrids are single points there. DD-PBE0 has 1/ε∞ of exact exchange, and HISS is a double range-separated hybrid. \"HSE06, relaxed\" is no single point, but has each structure converged again in HSE06. At each charge DFT relaxed starting structures about the site, and for a full shell that stayed there a learned potential proposed more. The lowest form at the site was taken, which needn't be the lowest in the cell. Where hops were searched, it then settled, step by step, into any lower minimum that it reaches with its electrons kept, either over less than 0.2 eV or, if that minimum is no hop away, by a way no higher than its lowest hop. Values are for the settled form unless they say otherwise. Only forms with the H on metal were searched, and a hydroxyl beside trapped electrons may lie lower, as one did by 1.1 eV in r²SCAN in a cell of amorphous SnO₂. Further electrons count as the defect's if a metal within 4.2 Å of the H has a good share of them, so their trap may be a new bond beside it. Some starts at −1 moved metals, an O or the H by 1 to 3 Å to make room for one, and how fast such a form arises is unknown. The learned potential followed up only the first round of those starts, and only where that gave a new or lower form. A hop moves an O or H by over 1.5 Å to another site, or changes what an H is bonded to. It keeps any trapped electrons at every minimum and saddle on its way, and in r²SCAN has a barrier back of at least 0.15 eV. Its barrier is r²SCAN's highest saddle over the start, with no zero-point energy or correction for images. Where it has several, those within 0.1 eV of that one were tested too, and some lower ones, as where its prefactor is large. Its rate adds the waiting time over any of them that lengthens the wait by a quarter or more in some method. An untested one may still be the slowest. A rate is along that one way, and counts no time in any minimum but the start. A hop's end may fall further. A single hop may be undone, so these aren't the activation energies of diffusion. A hop is a site's lowest of its sort in r²SCAN, even where the defect would sooner ionise. A site has no value where none of that sort was converged, and may have none where its search suggests a lower one, so those that have one needn't be typical. Nor has it one in a method in which the hop is shallow, with a filled level at its start or a counted saddle over the conduction edge or within 0.3 eV of it. Rates are from harmonic transition-state theory with quantum modes and no thermal expansion, times Skodje and Truhlar's tunnelling factor for a parabolic barrier. A prefactor is one saddle's rate divided by exp(−barrier/kT), so it includes the zero-point energy, which the barrier leaves out. Every method's rate has r²SCAN's prefactor, in which any other mode within 15 cm⁻¹ of zero counts as 15. Two sites of a cell that give the same values, as where they lead to one form, count once. The methods share their sites, so they can agree on a difference that is only the sites' scatter, and the margin is only about one standard error of a difference. A random sample of defects was repeated, across some tens of amorphous oxides of In or Sn with various other cations. Against the RPA at the same structures, 227 barriers differed by 14% of their mean in r²SCAN, 8% in HSE06, 7% in DD-PBE0 and 18% in HISS (root mean squares). On average r²SCAN's were 7% lower, and HISS's 7% higher. The following tests are of the same methods in amorphous In–Ga–Zn oxides, and not in this film. Converged again in cells eight times as large, in r²SCAN at the lower cutoff, 61 barriers moved by 0.10 eV (root mean square; 12% of their mean), and most where the defect rearranges the film widely. Nine more had saddles whose filled level lay over r²SCAN's conduction edge or within 0.3 eV of it, and at least four of those ionised. Even with their electrons kept at the defect, the nine fell by 25% on average (17% in HSE06 at those structures), and two by over 75%. Nothing that this method gives for defects in this film has been checked against measurements. Against six measured amorphous oxides with Sn or Mg, HSE06's gaps were on average 31% too narrow, and HISS's and DD-PBE0's 12 and 15% off (root mean squares). What follows is of the same method in oxides of In, Ga and Zn alone. We found no measured barrier or rate that is known to be this defect's, so these values are unchecked. Models of films' anneals and transistors' drift that were built on like calculations have missed their tests against measurements."], "members": [{"member": "In:Sn:Zn = 3:1:2, in cells of 145 atoms, cooled at 30 K/ps", "note": "Over 7 of 12 sites, with a standard error of about 1.29. In r²SCAN the defect would probably ionise first at 1 of them.", "r²SCAN": 5.8, "HSE06": 5.5, "DD-PBE0": 5.4, "HISS": 4.0, "HSE06, relaxed": 5.5}, {"member": "In:Ga:Sn:Zn = 2:1:1:2, in cells of 145 atoms, cooled at 30 K/ps", "note": "Over 10 of 12 sites, with a standard error of about 0.70. In r²SCAN the defect would probably ionise first at 1 of them.", "r²SCAN": 4.3, "HSE06": 3.9, "DD-PBE0": 3.8, "HISS": 2.4, "HSE06, relaxed": 3.9}], "agreement": {"margin": 1.82, "all methods": {"on_each_member's_sign": {"agree": 2, "disagree": 0}, "on_each_pair's_order": {"agree": 0, "disagree": 0, "too_close_to_tell": 1}}, "HSE06 against r²SCAN": {"on_each_member's_sign": {"agree": 2, "disagree": 0}, "on_each_pair's_order": {"agree": 0, "disagree": 0, "too_close_to_tell": 1}, "mean_difference": -0.35, "mean_absolute_difference_as_percent_of_the_mean_size": 6.9, "mean_absolute_difference_in_changes_between_members_as_percent_of_their_mean_size": null}, "DD-PBE0 against r²SCAN": {"on_each_member's_sign": {"agree": 2, "disagree": 0}, "on_each_pair's_order": {"agree": 0, "disagree": 0, "too_close_to_tell": 1}, "mean_difference": -0.45, "mean_absolute_difference_as_percent_of_the_mean_size": 8.9, "mean_absolute_difference_in_changes_between_members_as_percent_of_their_mean_size": null}, "HISS against r²SCAN": {"on_each_member's_sign": {"agree": 2, "disagree": 0}, "on_each_pair's_order": {"agree": 0, "disagree": 0, "too_close_to_tell": 1}, "mean_difference": -1.85, "mean_absolute_difference_as_percent_of_the_mean_size": 36.6, "mean_absolute_difference_in_changes_between_members_as_percent_of_their_mean_size": null}, "HSE06, relaxed against r²SCAN": {"on_each_member's_sign": {"agree": 2, "disagree": 0}, "on_each_pair's_order": {"agree": 0, "disagree": 0, "too_close_to_tell": 1}, "mean_difference": -0.35, "mean_absolute_difference_as_percent_of_the_mean_size": 6.9, "mean_absolute_difference_in_changes_between_members_as_percent_of_their_mean_size": null}}}, {"quantity": "the mean over sites of the barrier of the lowest hop found at charge +1 (H moves among the metals), in eV", "methods_and_checks": ["Plane-wave PAW DFT, in periodic amorphous cells of 52 to 72 metal atoms that a learned potential quenched and r²SCAN relaxed. r²SCAN found the structures, and the hybrids are single points there. DD-PBE0 has 1/ε∞ of exact exchange, and HISS is a double range-separated hybrid. \"HSE06, relaxed\" is no single point, but has each structure converged again in HSE06. At each charge DFT relaxed starting structures about the site, and for a full shell that stayed there a learned potential proposed more. The lowest form at the site was taken, which needn't be the lowest in the cell. Where hops were searched, it then settled, step by step, into any lower minimum that it reaches with its electrons kept, either over less than 0.2 eV or, if that minimum is no hop away, by a way no higher than its lowest hop. Values are for the settled form unless they say otherwise. Only forms with the H on metal were searched, and a hydroxyl beside trapped electrons may lie lower, as one did by 1.1 eV in r²SCAN in a cell of amorphous SnO₂. Further electrons count as the defect's if a metal within 4.2 Å of the H has a good share of them, so their trap may be a new bond beside it. Some starts at −1 moved metals, an O or the H by 1 to 3 Å to make room for one, and how fast such a form arises is unknown. The learned potential followed up only the first round of those starts, and only where that gave a new or lower form. A hop moves an O or H by over 1.5 Å to another site, or changes what an H is bonded to. It keeps any trapped electrons at every minimum and saddle on its way, and in r²SCAN has a barrier back of at least 0.15 eV. Its barrier is r²SCAN's highest saddle over the start, with no zero-point energy or correction for images. Where it has several, those within 0.1 eV of that one were tested too, and some lower ones, as where its prefactor is large. Its rate adds the waiting time over any of them that lengthens the wait by a quarter or more in some method. An untested one may still be the slowest. A rate is along that one way, and counts no time in any minimum but the start. A hop's end may fall further. A single hop may be undone, so these aren't the activation energies of diffusion. A hop is a site's lowest of its sort in r²SCAN, even where the defect would sooner ionise. A site has no value where none of that sort was converged, and may have none where its search suggests a lower one, so those that have one needn't be typical. Nor has it one in a method in which the hop is shallow, with a filled level at its start or a counted saddle over the conduction edge or within 0.3 eV of it. Two sites of a cell that give the same values, as where they lead to one form, count once. The methods share their sites, so they can agree on a difference that is only the sites' scatter, and the margin is only about one standard error of a difference. A random sample of defects was repeated, across some tens of amorphous oxides of In or Sn with various other cations. Against the RPA at the same structures, 227 barriers differed by 14% of their mean in r²SCAN, 8% in HSE06, 7% in DD-PBE0 and 18% in HISS (root mean squares). On average r²SCAN's were 7% lower, and HISS's 7% higher. The following tests are of the same methods in amorphous In–Ga–Zn oxides, and not in this film. Converged again in cells eight times as large, in r²SCAN at the lower cutoff, 61 barriers moved by 0.10 eV (root mean square; 12% of their mean), and most where the defect rearranges the film widely. Nine more had saddles whose filled level lay over r²SCAN's conduction edge or within 0.3 eV of it, and at least four of those ionised. Even with their electrons kept at the defect, the nine fell by 25% on average (17% in HSE06 at those structures), and two by over 75%. Nothing that this method gives for defects in this film has been checked against measurements. Against six measured amorphous oxides with Sn or Mg, HSE06's gaps were on average 31% too narrow, and HISS's and DD-PBE0's 12 and 15% off (root mean squares). What follows is of the same method in oxides of In, Ga and Zn alone. We found no measured barrier or rate that is known to be this defect's, so these values are unchecked. Models of films' anneals and transistors' drift that were built on like calculations have missed their tests against measurements."], "members": [{"member": "In:Sn:Zn = 3:1:2, in cells of 145 atoms, cooled at 30 K/ps", "note": "Over 5 of 12 sites, with a standard error of about 0.18. In r²SCAN the defect would probably ionise first at 2 of them.", "r²SCAN": 1.47, "HSE06": 1.47, "DD-PBE0": 1.47, "HISS": 1.58, "HSE06, relaxed": 1.46}, {"member": "In:Ga:Sn:Zn = 2:1:1:2, in cells of 145 atoms, cooled at 30 K/ps", "note": "Over 8 of 12 sites, with a standard error of about 0.21.", "r²SCAN": 1.49, "HSE06": 1.52, "DD-PBE0": 1.52, "HISS": 1.62, "HSE06, relaxed": 1.51}], "agreement": {"margin": 0.3, "all methods": {"on_each_member's_sign": {"agree": 2, "disagree": 0}, "on_each_pair's_order": {"agree": 0, "disagree": 0, "too_close_to_tell": 1}}, "HSE06 against r²SCAN": {"on_each_member's_sign": {"agree": 2, "disagree": 0}, "on_each_pair's_order": {"agree": 0, "disagree": 0, "too_close_to_tell": 1}, "mean_difference": 0.015, "mean_absolute_difference_as_percent_of_the_mean_size": 1.0, "mean_absolute_difference_in_changes_between_members_as_percent_of_their_mean_size": null}, "DD-PBE0 against r²SCAN": {"on_each_member's_sign": {"agree": 2, "disagree": 0}, "on_each_pair's_order": {"agree": 0, "disagree": 0, "too_close_to_tell": 1}, "mean_difference": 0.015, "mean_absolute_difference_as_percent_of_the_mean_size": 1.0, "mean_absolute_difference_in_changes_between_members_as_percent_of_their_mean_size": null}, "HISS against r²SCAN": {"on_each_member's_sign": {"agree": 2, "disagree": 0}, "on_each_pair's_order": {"agree": 0, "disagree": 0, "too_close_to_tell": 1}, "mean_difference": 0.12, "mean_absolute_difference_as_percent_of_the_mean_size": 8.1, "mean_absolute_difference_in_changes_between_members_as_percent_of_their_mean_size": null}, "HSE06, relaxed against r²SCAN": {"on_each_member's_sign": {"agree": 2, "disagree": 0}, "on_each_pair's_order": {"agree": 0, "disagree": 0, "too_close_to_tell": 1}, "mean_difference": 0.005, "mean_absolute_difference_as_percent_of_the_mean_size": 1.0, "mean_absolute_difference_in_changes_between_members_as_percent_of_their_mean_size": null}}}, {"quantity": "the mean over sites of log10 of the rate per second of the lowest hop found at charge +1 (H moves among the metals), at 400 °C", "methods_and_checks": ["Plane-wave PAW DFT, in periodic amorphous cells of 52 to 72 metal atoms that a learned potential quenched and r²SCAN relaxed. r²SCAN found the structures, and the hybrids are single points there. DD-PBE0 has 1/ε∞ of exact exchange, and HISS is a double range-separated hybrid. \"HSE06, relaxed\" is no single point, but has each structure converged again in HSE06. At each charge DFT relaxed starting structures about the site, and for a full shell that stayed there a learned potential proposed more. The lowest form at the site was taken, which needn't be the lowest in the cell. Where hops were searched, it then settled, step by step, into any lower minimum that it reaches with its electrons kept, either over less than 0.2 eV or, if that minimum is no hop away, by a way no higher than its lowest hop. Values are for the settled form unless they say otherwise. Only forms with the H on metal were searched, and a hydroxyl beside trapped electrons may lie lower, as one did by 1.1 eV in r²SCAN in a cell of amorphous SnO₂. Further electrons count as the defect's if a metal within 4.2 Å of the H has a good share of them, so their trap may be a new bond beside it. Some starts at −1 moved metals, an O or the H by 1 to 3 Å to make room for one, and how fast such a form arises is unknown. The learned potential followed up only the first round of those starts, and only where that gave a new or lower form. A hop moves an O or H by over 1.5 Å to another site, or changes what an H is bonded to. It keeps any trapped electrons at every minimum and saddle on its way, and in r²SCAN has a barrier back of at least 0.15 eV. Its barrier is r²SCAN's highest saddle over the start, with no zero-point energy or correction for images. Where it has several, those within 0.1 eV of that one were tested too, and some lower ones, as where its prefactor is large. Its rate adds the waiting time over any of them that lengthens the wait by a quarter or more in some method. An untested one may still be the slowest. A rate is along that one way, and counts no time in any minimum but the start. A hop's end may fall further. A single hop may be undone, so these aren't the activation energies of diffusion. A hop is a site's lowest of its sort in r²SCAN, even where the defect would sooner ionise. A site has no value where none of that sort was converged, and may have none where its search suggests a lower one, so those that have one needn't be typical. Nor has it one in a method in which the hop is shallow, with a filled level at its start or a counted saddle over the conduction edge or within 0.3 eV of it. Rates are from harmonic transition-state theory with quantum modes and no thermal expansion, times Skodje and Truhlar's tunnelling factor for a parabolic barrier. A prefactor is one saddle's rate divided by exp(−barrier/kT), so it includes the zero-point energy, which the barrier leaves out. Every method's rate has r²SCAN's prefactor, in which any other mode within 15 cm⁻¹ of zero counts as 15. Two sites of a cell that give the same values, as where they lead to one form, count once. The methods share their sites, so they can agree on a difference that is only the sites' scatter, and the margin is only about one standard error of a difference. A random sample of defects was repeated, across some tens of amorphous oxides of In or Sn with various other cations. Against the RPA at the same structures, 227 barriers differed by 14% of their mean in r²SCAN, 8% in HSE06, 7% in DD-PBE0 and 18% in HISS (root mean squares). On average r²SCAN's were 7% lower, and HISS's 7% higher. The following tests are of the same methods in amorphous In–Ga–Zn oxides, and not in this film. Converged again in cells eight times as large, in r²SCAN at the lower cutoff, 61 barriers moved by 0.10 eV (root mean square; 12% of their mean), and most where the defect rearranges the film widely. Nine more had saddles whose filled level lay over r²SCAN's conduction edge or within 0.3 eV of it, and at least four of those ionised. Even with their electrons kept at the defect, the nine fell by 25% on average (17% in HSE06 at those structures), and two by over 75%. Nothing that this method gives for defects in this film has been checked against measurements. Against six measured amorphous oxides with Sn or Mg, HSE06's gaps were on average 31% too narrow, and HISS's and DD-PBE0's 12 and 15% off (root mean squares). What follows is of the same method in oxides of In, Ga and Zn alone. We found no measured barrier or rate that is known to be this defect's, so these values are unchecked. Models of films' anneals and transistors' drift that were built on like calculations have missed their tests against measurements."], "members": [{"member": "In:Sn:Zn = 3:1:2, in cells of 145 atoms, cooled at 30 K/ps", "note": "Over 5 of 12 sites, with a standard error of about 1.32. In r²SCAN the defect would probably ionise first at 2 of them.", "r²SCAN": 2.1, "HSE06": 2.1, "DD-PBE0": 2.1, "HISS": 1.3, "HSE06, relaxed": 2.2}, {"member": "In:Ga:Sn:Zn = 2:1:1:2, in cells of 145 atoms, cooled at 30 K/ps", "note": "Over 8 of 12 sites, with a standard error of about 1.63.", "r²SCAN": 2.7, "HSE06": 2.5, "DD-PBE0": 2.5, "HISS": 1.7, "HSE06, relaxed": 2.6}], "agreement": {"margin": 2.31, "all methods": {"on_each_member's_sign": {"agree": 0, "disagree": 0, "too_close_to_tell": 2}, "on_each_pair's_order": {"agree": 0, "disagree": 0, "too_close_to_tell": 1}}, "HSE06 against r²SCAN": {"on_each_member's_sign": {"agree": 1, "disagree": 0, "too_close_to_tell": 1}, "on_each_pair's_order": {"agree": 0, "disagree": 0, "too_close_to_tell": 1}, "mean_difference": -0.1, "mean_absolute_difference_as_percent_of_the_mean_size": 4.2, "mean_absolute_difference_in_changes_between_members_as_percent_of_their_mean_size": null}, "DD-PBE0 against r²SCAN": {"on_each_member's_sign": {"agree": 1, "disagree": 0, "too_close_to_tell": 1}, "on_each_pair's_order": {"agree": 0, "disagree": 0, "too_close_to_tell": 1}, "mean_difference": -0.1, "mean_absolute_difference_as_percent_of_the_mean_size": 4.2, "mean_absolute_difference_in_changes_between_members_as_percent_of_their_mean_size": null}, "HISS against r²SCAN": {"on_each_member's_sign": {"agree": 0, "disagree": 0, "too_close_to_tell": 2}, "on_each_pair's_order": {"agree": 0, "disagree": 0, "too_close_to_tell": 1}, "mean_difference": -0.9, "mean_absolute_difference_as_percent_of_the_mean_size": 37.5, "mean_absolute_difference_in_changes_between_members_as_percent_of_their_mean_size": null}, "HSE06, relaxed against r²SCAN": {"on_each_member's_sign": {"agree": 1, "disagree": 0, "too_close_to_tell": 1}, "on_each_pair's_order": {"agree": 0, "disagree": 0, "too_close_to_tell": 1}, "mean_difference": 0.0, "mean_absolute_difference_as_percent_of_the_mean_size": 4.2, "mean_absolute_difference_in_changes_between_members_as_percent_of_their_mean_size": null}}}]}